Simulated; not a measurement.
{"formula": "Nb3Mn2Fe", "space_group": "P4/mmm", "property": "magnetic ground state among collinear orders", "method": {"name": "r²SCAN", "program": "dft", "known_error": "On metals of V to Ni other than oxides and halides in our tests, it told rightly whether a magnet has a net moment or is an antiferromagnet in 82 of 96, made strong magnets' net moments 14% too large on average, and gave moments to 13 of 22 that have no magnetic order. Its competing phases and elements may have used any of our builds. Put on one zero, their energies agreed within 0.13 meV per atom in nine of ten, but about one magnetic run in fifty ended in another state."}, "notes": ["The moments are spins alone, and a site's is that within a sphere whose radius is about 0.4 of its atom's shortest bond.", "A label such as Nb2 counts that element's sites, in the structure's order.", "The polarisation is averaged over about 0.1 eV.", "Moments that are too large can reverse the polarisation's sign, as they do in iron.", "r²SCAN puts the magnetic metals Cr, Fe and Co too low in energy beside many of their compounds, so one that has been made can seem unstable, most of all where that element is among its competing phases.", "In our tests r²SCAN made most magnetic metals' net moments too large, a few by over half. A weak moment can be several times too large, and even a large one may not be real."], "caution": "Some of these results are doubtful; see the notes after them.", "values": {"magnetic_order": "ferromagnetic", "kind_of_order_is_decided_in_this_method": true, "net_moment_μB_per_formula_unit": 1.1, "magnetisation_T": 0.15, "site_moments_μB": {"Nb2": -0.15, "Mn": -0.08, "Fe": 1.82}, "spin_polarisation_at_fermi_level_percent": 52, "list_of_orders": [{"order": "parallel spins", "energy_meV_per_magnetic_atom": 0}, {"order": "spins opposed in none of the Fe–Fe pairs at 3.06 Å, none at 4.32 Å and all at 9.19 Å", "energy_meV_per_magnetic_atom": 1.3}, {"order": "spins opposed in half of the Fe–Fe pairs at 3.06 Å, all at 4.32 Å and none at 9.19 Å", "energy_meV_per_magnetic_atom": 16.3}, {"order": "spins opposed in half of the Fe–Fe pairs at 3.06 Å, all at 4.32 Å and all at 9.19 Å", "energy_meV_per_magnetic_atom": 25}, {"order": "spins opposed in all of the Fe–Fe pairs at 3.06 Å, none at 4.32 Å and none at 9.19 Å", "energy_meV_per_magnetic_atom": 76}]}, "structure": {"cell": {"a": 3.055, "c": 9.197}, "sites": [["Nb", "1a", 0, 0, 0], ["Nb", "2g", 0, 0, 0.3314], ["Mn", "2h", 0.5, 0.5, 0.1657], ["Fe", "1d", 0.5, 0.5, 0.5]], "relaxed_in": "r²SCAN", "starting_structure": "a calculated one from the Alexandria database"}, "ground_state": {"method": "r²SCAN", "program": "dft", "energy_above_hull_meV_per_atom": 81}, "notes_on_the_results": {"notes": ["By their coarse meshes of k-points, the list's energies can be several meV off.", "This is the lowest state found from 18 collinear starts. The list's distances and energies, per Fe, are from rougher runs with fewer k-points, on the structure relaxed from parallel spins. With the full k-points, and relaxed only where that promised a gain, the best other state lies 6.2 meV per Fe higher. The list leaves out further states, from +26 up."]}}